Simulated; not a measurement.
{"formula": "Cs2CrBr6", "space_group": "Fm-3m", "property": "relaxed structure and formation energy", "method": {"name": "r²SCAN+U+rVV10 (U = 1 eV on Cr)", "program": "dft", "known_error": "On oxides and halides with a U in our tests, it missed measured formation enthalpies by 0.03 eV per atom and volumes by 2% on average. Its competing phases and elements may have used any of our builds. Put on one zero, their energies agreed within 0.13 meV per atom in nine of ten, but about one magnetic run in fifty ended in another state."}, "notes": ["A learned potential took the relaxation's first steps, and DFT finished it. No distortion of lower symmetry was looked for, except any that an order of spins or orbitals brings, so the crystal may be unstable against one.", "The hull is built from a list of measured and predicted phases of these elements, in the same method. Most of those were relaxed by a learned potential and then loosely by DFT, which in a few left the potential's cell as it was.", "The energies of the metals with a U, and of O₂, F₂ and Cl₂, each have a shift that is fitted to measured formation enthalpies.", "The states at the Fermi level are averaged over about 0.1 eV.", "The formation energy is relative to bcc Cs, Cr's fitted energy and solid Br₂.", "Our list of phases has no other structure of this formula, so none was compared.", "r²SCAN+U+rVV10 can choose the wrong magnetic order, or give one to a crystal that really has none."], "caution": "Some of these results are doubtful; see the notes after them.", "values": {"formation_energy_eV_per_atom": -1.362, "energy_above_hull_meV_per_atom": 64, "band_gap_eV": 0.0, "states_at_fermi_level_per_eV_per_atom": 1.05, "unenhanced_sommerfeld_coefficient_mJ_per_K2_per_mol_of_atoms": 2.47, "density_g_per_cm3": 4.51, "volume_Å3_per_atom": 32.61, "magnetic_order": "antiferromagnetic", "kind_of_order_is_decided_in_this_method": false, "net_moment_μB_per_formula_unit": 0.0, "dimensions_of_bonding": 3, "is_polar": false, "nearest_neighbours_Å": {"Cr–Br": 2.51, "Cs–Br": 3.73}, "neighbours": {"Cs": "12 Br at 3.73 Å [CsBr₁₂ cuboctahedron]", "Cr": "6 Br at 2.51 Å [CrBr₆ octahedron]", "Br": "1 Cr at 2.51 Å and 4 Cs at 3.73 Å"}, "lowest_mixture_of_other_formulas": [{"formula": "Cs3Cr2Br9", "space_group": "P6_3/mmc", "share_of_atoms": 0.778, "formation_energy_eV_per_atom": -1.518, "structure_is_from": "the Materials Project"}, {"formula": "CsBr3", "space_group": "Pnma", "share_of_atoms": 0.222, "formation_energy_eV_per_atom": -1.102, "structure_is_from": "the Materials Project"}], "energy_above_that_mixture_meV_per_atom": 64}, "structure": {"cell": {"a": 10.549}, "sites": [["Cs", "8c", 0.25, 0.25, 0.25], ["Cr", "4a", 0, 0, 0], ["Br", "24e", 0.238, 0, 0]], "relaxed_in": "r²SCAN+U+rVV10 (U = 1 eV on Cr)", "before_relaxation": {"source": "a calculated one from the Alexandria database", "space_group": "Fm-3m", "cell": {"a": 10.945}, "sites": [["Cs", "8c", 0.25, 0.25, 0.25], ["Cr", "4a", 0, 0, 0], ["Br", "24e", 0.2278, 0, 0]]}}, "notes_on_the_results": {"notes": ["The relaxed crystal is itself among the listed phases, one built by analogy with a form of Cs₂MoBr₆.", "The magnetic order is undecided, since the lowest states are too close to rank with confidence.", "Occupations of the d shells' natural orbitals, out of 1 for each spin, with U = 1 eV on Cr: Cr, majority 0.99 × 3, 0.42 × 2 and minority 0.26 × 2, 0.08 × 3.", "The electrons with a U may settle in several states, and this is the lowest that a search found in this cell.", "The crystal comes out as a metal with its U, which suits insulators: a U favours moments, and an order of charges or orbitals that would open a gap can be missed."]}, "run_times": {"relaxation_and_ground_state": ["The learned potential PET-OMat, first guess at the structure, which DFT may not use (9 atoms): 7 s on 4 vCPUs (AMD EPYC).", "r²SCAN+U+rVV10 single point, 20 runs (spin-polarised): from 14 s (9 atoms, 3×3×3 k-mesh) to 46 s (18 atoms, 32 k-points, light settings) on 4 vCPUs (Intel Xeon), summing to 8.6 min.", "r²SCAN+U+rVV10 single point, 5 runs (spin-polarised): from 6 s (18 atoms, 32 k-points, light settings) to 39 s (18 atoms, 256 k-points) on 16 vCPUs, summing to 68 s.", "r²SCAN+U+rVV10 search for the lowest filling of the orbitals, 2 runs (spin-polarised, light settings): 35 s (9 atoms, 2×2×2 k-mesh) and 61 s (18 atoms, 4 k-points) on 4 vCPUs (Intel Xeon).", "r²SCAN+U+rVV10 relaxation (9 atoms, 5×5×5 k-mesh, spin-polarised, 6 steps): 12 s on 16 vCPUs (Intel Xeon).", "r²SCAN+U+rVV10 single point (9 atoms, 4×4×4 k-mesh, light settings): 25 s on 4 vCPUs (Intel Xeon).", "r²SCAN+U+rVV10 single point with band energies (18 atoms, 256 k-points, bands at 48 k-points, spin-polarised): 84 s on 16 vCPUs (Intel Xeon).", "Together these used 87 vCPU-minutes."]}}